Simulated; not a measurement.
{"formula": "ZnUO4", "space_group": "Cmmm", "property": "orbital make-up of the electronic states", "method": {"name": "r²SCAN, with Löwdin's projections of the states", "program": "our DFT code", "known_error": "In our tests on 61 crystals, our DFT code and VASP agreed within 0.05 eV on a centre and 1 point on a share nine times in ten, but another choice of orbitals often changes a share by 10 to 60% of itself, and typically moves a centre by 0.1 eV, or by 0.3 for an early metal's d and 0.7 for a metal's p."}, "notes": ["Our DFT code projects the states on free atoms' orbitals, made orthogonal by Löwdin's method, and our own script averages over energy, so counts and shares are approximate.", "A shell's centre is the mean energy of the middle 80% of its filled states, over all its element's atoms, and its marks are the means around their 10% and 90% points. Its count includes its share of the bonds, so a formally empty shell has one too.", "What a shell has below the lowest energy that is counted, as in the 2s bands of N, O and F, is left out, so its count can be short.", "In our tests against measurement (in arXiv:1505.05245 and arXiv:2007.11150), r²SCAN put the d states of Zn and Cd 1.6 to 3.2 eV too high.", "Energies are from the valence-band top, and states are counted down to −12 eV, or −17 for Zn 3d. A shell may have gaps between its marks, so its centre is a mean and needn't be a level. Weight in a distant band can pull a mark far out, and the centre too.", "In reality the 5f states of U are much changed by spin–orbit coupling and by correlation, which are left out, so their figures are only a rough guide.", "The shares of the highest filled and the lowest empty state are means over any states that are degenerate with them. Those within 0.3 eV can differ, since a flatter band nearby can outweigh that state.", "The rest of the states lies in shells that aren't named, such as most elements' outer s, or in no orbital, as between the atoms. Most metals' empty p shells aren't projected on, so their neighbours' counts and shares take in part of that weight.", "The d shell of U is wide enough to take in part of the neighbours' states, so its weight in the filled states can be too high.", "The remaining notes are on the crystal's structure and ground state.", "Where empty 5f levels set the gap, that in r²SCAN can be far narrower than a hybrid functional's, and we haven't tested it against measurement.", "With spin–orbit coupling a gap in r²SCAN is usually too narrow, so it needn't be nearer the real one than the gap without."], "values": {"filled_shells": {"Zn 3d": {"electrons_per_atom": 9.9, "centre_eV": -4.55, "lower_mark_eV": -5.3, "upper_mark_eV": -2.4}, "U 6d": {"electrons_per_atom": 1.6, "centre_eV": -3.52, "lower_mark_eV": -5.2, "upper_mark_eV": -1.7}, "U 5f": {"electrons_per_atom": 2.5, "centre_eV": -1.89, "lower_mark_eV": -3.8, "upper_mark_eV": -0.5}, "O 2p": {"electrons_per_atom": 4.7, "centre_eV": -2.46, "lower_mark_eV": -4.9, "upper_mark_eV": -0.6}}, "shares_within_0.3_eV_of_the_valence_band_top_percent": {"O 2p": 71, "U 5f": 13, "Zn 3d": 8, "U 6d": 1, "the rest": 7}, "shares_within_0.3_eV_of_the_conduction_band_bottom_percent": {"U 5f": 98, "O 2p": 2}, "shares_of_the_highest_filled_state_percent": {"O 2p": 71, "U 5f": 19, "Zn 3d": 1, "the rest": 9}, "shares_of_the_lowest_empty_state_percent": {"U 5f": 96, "O 2p": 3, "the rest": 1}}, "structure": {"cell": {"a": 6.578, "b": 6.469, "c": 3.528}, "sites": [["Zn", "2a", 0, 0, 0], ["U", "2c", 0.5, 0, 0.5], ["O", "4h", 0.2062, 0, 0.5], ["O", "4i", 0, 0.3026, 0]], "relaxed_in": "r²SCAN", "starting_structure": "a guess, made by putting other elements into another crystal's structure, and relaxing or resizing it with learned potentials"}, "ground_state": {"method": "r²SCAN", "program": "our DFT code", "energy_above_hull_meV_per_atom": 0, "magnetic_order": "none"}, "run_times": {"this_property": ["Our DFT code, r²SCAN single point with density of states (6 atoms, 252 k-points, 2,304-point k-mesh for the density of states): 33 s on 4 vCPUs (Intel Xeon)."]}}